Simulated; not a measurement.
{"title": "The residual resistivity of Ru2Al3 (Os2Al3 type) with O between the sites, 12.0 for each 100 of all its sites", "composition, at.%": {"Al": 53.6, "Ru": 35.7, "O": 10.7}, "the perfect crystal": "Ru2Al3 (Os2Al3 type), I4/mmm (139)", "series": ["The residual resistivity of Ru2Al3 (Os2Al3 type) with O between the sites", "The residual resistivity of Ru2Al3 (Os2Al3 type) with defects, about 12 for each 100 of all the crystal's sites", "The residual resistivity of conductors with O between the sites, about 12 for each 100 of all the crystal's sites"], "method": "The Kubo–Greenwood formula, summed by our own script on the levels and velocities of plane-wave PAW DFT in VASP 6.6.1, in r²SCAN, PBEsol and LDA, all on structures that PBEsol relaxed at 520 eV on 2×2×2 k-points. Each method has one self-consistent run on each cell, on 8 other inequivalent k-points, at 400 eV, with a Gaussian smearing of 0.1 eV and the PBE PAW datasets O, Al and Ru. The runs have no spin, and no moments were tried. A periodic cell conducts perfectly by itself, so each one's conductivity, as a mean over directions, was summed with an added scattering rate η of 0.1 to 0.5 eV (a Lorentzian's half width), and fitted to 1/(ρ + aη) + cη. The result is the cells' mean ρ, and the extrapolation is our own. The atoms are at rest, so it leaves out phonons, as well as grain boundaries, surfaces, spin–orbit coupling and localisation beyond the cell.", "structures found by": "Three supercells of different shapes each had 120 Al and 80 Ru sites. In each, 24 O atoms were put at random, but at least 2.45 Å apart, on images of one place. That place is the lowest that the learned potential PET-MAD found for a lone one, by relaxing it from 8 holes and points between neighbours. Each cell was shaken and relaxed on PET-MAD, and PBEsol then relaxed its atoms and its cell. The disorder is frozen in, and wasn't annealed. We didn't calculate whether the crystal would hold so much, or would hold it in this form, so a real film may instead have other defects, clusters or a second phase.", "our tests": "We compared about 680 of our results with about 3 defects for each 100 sites, in PBEsol, with the dilute limit by another method and program, which they needn't match exactly. In hosts with ample carriers, about 530 defects with no spin gave a median of 0.99 times that limit, with four fifths between 0.78 and 1.22 times, and all between 0.3 and 2.5. Another 70 weak scatterers, whose limit is under 5 µΩ·cm, gave 0.8 to 2.3 times, and 34 that were run with spin 0.2 to 1.9. In semimetals and other hosts with few carriers, 46 gave 0.1 to 3.3 times. That leaves out the cases that we call unresolved and ten whose guests lay in another place, and no larger amount was compared. The functionals share these errors, so their spread is no bound on them.", "lab check": "This method narrowly passed its lab check on crystals. r²SCAN (or PBEsol, for three with moments) was off by a factor of 1.32 on average, where our limit for passing is 1.35, against the measured residual resistivities of 21 crystals with 2 to 26% of vacancies or solutes. It gave 0.6 to 1.3 times the measured value, but 3.5 times for one nitride whose perfect crystal is unstable. It put in the right order all ten pairs that differ only in amount, and whose measured values differ by over 20%. None had interstitials or exchanged atoms, and none was of NiAl, TiN, Ru, Mo, Rh or Ir.", "doubts": ["Some of these results are doubtful; see the notes after them."], "results": {"r²SCAN": {"the residual resistivity, in µΩ·cm": 73.4, "the same from each cell alone, µΩ·cm": [89.1, 50.6, 80.6], "the same from η of 0.2 to 0.6 eV, µΩ·cm": 83.0, "the same for the perfect crystal, which should give zero, µΩ·cm": 1.3, "states at the Fermi level, per eV and atom": 0.26, "the perfect crystal's states there": 0.24}, "PBEsol": {"the residual resistivity, in µΩ·cm": 67.5, "the same from each cell alone, µΩ·cm": [69.8, 65.2, 67.6], "the same from η of 0.2 to 0.6 eV, µΩ·cm": 78.9, "the same for the perfect crystal, which should give zero, µΩ·cm": 1.5, "states at the Fermi level, per eV and atom": 0.31, "the perfect crystal's states there": 0.26}, "LDA": {"the residual resistivity, in µΩ·cm": 67.1, "the same from each cell alone, µΩ·cm": [69.0, 66.1, 66.2], "the same from η of 0.2 to 0.6 eV, µΩ·cm": 78.5, "the same for the perfect crystal, which should give zero, µΩ·cm": 1.5, "states at the Fermi level, per eV and atom": 0.31, "the perfect crystal's states there": 0.26}}, "the methods' range, as % of their mean": 9, "the resistivity over the number of defects for each 100 of all the sites, µΩ·cm": {"r²SCAN": 6.1, "PBEsol": 5.6, "LDA": 5.6}, "the relaxed cells, in PBEsol": {"density, g/cm³": 6.63, "the perfect crystal's density, g/cm³": 6.97, "swelling over the perfect crystal with as many sites, % by volume (unsure by 0.5 points or more)": 8.8, "a guest's mean number of host atoms within 1.25 times its distance from the second nearest": {"Al": 3.0, "Ru": 0.9}, "the largest principal strain of any cell against the perfect crystal, at equal volumes, % (unsure by up to 2 points)": 8.2, "rms move of the atoms from their sites, Å": 0.24, "shortest and typical distance from an atom of the first element to the nearest of the second, Å": {"O–O": [2.49, 2.55], "O–Ru": [2.1, 2.22], "O–Al": [1.76, 1.81], "Ru–Ru": [2.56, 2.96], "Ru–Al": [2.41, 2.48], "Al–Al": [2.63, 2.82]}}, "the first cell": {"vectors, Å": [[12.175, -6.082, -0.028], [-6.09, -12.17, -0.028], [0.014, -0.038, -15.845]], "atoms, Å": [["O", 3.05, -14.7, -4.51], ["O", 5.01, -4.65, -12.41], ["O", 6.15, -12.71, -11.43], ["O", 5.48, -15.2, -11.45], ["O", 9.5, -6.0, -11.43], ["O", 11.1, -7.51, -3.52], ["O", -3.1, -11.6, -4.48], ["O", -4.55, -10.09, -12.42], ["O", -2.11, -10.69, -12.41], ["O", 6.98, -15.32, -4.44], ["O", -0.01, -3.91, -11.48], ["O", 0.89, -13.81, -12.42], ["O", -3.77, -7.65, -12.32], ["O", -1.59, -14.37, -12.42], ["O", 2.99, -9.63, -4.48], ["O", -1.49, -6.12, -11.9], ["O", -1.58, -3.86, -3.48], ["O", 6.17, -6.68, -4.5], ["O", 6.16, -9.95, -11.43], ["O", 5.46, -9.12, -4.47], ["O", 0.86, -7.47, -12.39], ["O", 0.52, -9.17, -4.51], ["O", 3.03, -2.19, -4.45], ["O", -2.36, -9.16, -4.49], ["Al", 4.56, -16.76, -7.97], ["Al", 4.54, -16.72, -10.83], ["Al", 4.56, -16.83, -5.12], ["Al", -1.49, -13.72, -7.92], ["Al", -1.52, -13.76, -10.69], ["Al", -1.45, -13.67, -5.07], ["Al", 1.5, -13.66, -7.93], ["Al", 1.48, -13.76, -10.71], ["Al", 1.56, -13.63, -5.02], ["Al", 3.04, -15.23, -0.12], ["Al", 3.04, -15.2, -2.8], ["Al", 3.08, -15.32, -13.14], ["Al", 4.52, -13.65, -7.94], ["Al", 4.57, -13.69, -10.87], ["Al", 4.47, -13.61, -5.1], ["Al", 6.06, -15.2, -0.12], ["Al", 6.09, -15.23, -2.85], ["Al", 6.07, -15.32, -13.17], ["Al", 7.53, -13.65, -7.83], ["Al", 7.67, -13.62, -10.66], ["Al", 7.57, -13.65, -5.01], ["Al", -4.6, -10.67, -7.97], ["Al", -4.55, -10.61, -10.67], ["Al", -4.57, -10.76, -5.23], ["Al", -3.04, -12.2, -0.05], ["Al", -3.04, -12.16, -2.75], ["Al", -3.04, -12.19, -13.11], ["Al", -1.48, -10.69, -7.97], ["Al", -1.53, -10.67, -10.7], ["Al", -1.57, -10.7, -5.17], ["Al", 0.05, -12.19, -0.05], ["Al", 0.01, -12.13, -2.95], ["Al", 0.08, -12.24, -13.11], ["Al", 1.53, -10.65, -8.06], ["Al", 1.46, -10.65, -10.98], ["Al", 1.54, -10.66, -5.1], ["Al", 3.06, -12.24, -15.87], ["Al", 3.03, -12.16, -2.85], ["Al", 3.16, -12.21, -12.99], ["Al", 4.52, -10.67, -7.98], ["Al", 4.56, -10.67, -10.82], ["Al", 4.5, -10.63, -5.06], ["Al", 6.12, -12.18, -0.11], ["Al", 6.04, -12.17, -3.05], ["Al", 6.12, -12.25, -13.2], ["Al", 7.6, -10.65, -7.87], ["Al", 7.68, -10.71, -10.7], ["Al", 7.62, -10.62, -4.99], ["Al", -3.07, -9.16, -0.11], ["Al", -3.0, -9.16, -2.77], ["Al", -3.0, -9.16, -13.09], ["Al", -1.5, -7.55, -7.81], ["Al", -1.53, -7.47, -10.57], ["Al", -1.53, -7.57, -4.96], ["Al", 0.11, -9.14, -0.06], ["Al", 0.08, -9.17, -2.75], ["Al", -0.01, -9.03, -13.07], ["Al", 1.58, -7.62, -7.91], ["Al", 1.44, -7.55, -10.68], ["Al", 1.54, -7.67, -5.03], ["Al", 3.08, -9.18, -15.8], ["Al", 3.08, -9.17, -2.71], ["Al", 3.14, -9.2, -12.88], ["Al", 4.53, -7.58, -8.03], ["Al", 4.51, -7.54, -10.92], ["Al", 4.63, -7.6, -5.17], ["Al", 6.13, -9.19, -15.85], ["Al", 6.0, -9.13, -2.74], ["Al", 6.14, -9.27, -13.11], ["Al", 7.62, -7.61, -7.97], ["Al", 7.61, -7.58, -10.82], ["Al", 7.68, -7.62, -5.1], ["Al", 9.04, -9.09, -0.06], ["Al", 9.03, -9.11, -2.91], ["Al", 9.11, -9.17, -12.92], ["Al", 10.66, -7.63, -7.99], ["Al", 10.62, -7.53, -10.9], ["Al", 10.68, -7.62, -5.27], ["Al", 9.07, -12.21, -0.19], ["Al", 9.08, -12.23, -3.05], ["Al", -2.9, -6.21, -13.17], ["Al", -1.54, -4.52, -7.87], ["Al", -1.49, -4.72, -10.65], ["Al", -1.52, -4.5, -5.16], ["Al", 0.08, -6.1, -0.16], ["Al", 0.05, -6.17, -3.05], ["Al", -0.15, -6.15, -13.25], ["Al", 1.58, -4.57, -7.85], ["Al", 1.57, -4.58, -10.76], ["Al", 1.48, -4.56, -4.92], ["Al", 3.03, -6.04, -0.11], ["Al", 3.1, -6.15, -3.04], ["Al", 3.04, -6.05, -13.07], ["Al", 4.53, -4.59, -7.9], ["Al", 4.58, -4.54, -10.65], ["Al", 4.56, -4.57, -5.03], ["Al", 6.13, -6.15, -15.85], ["Al", 6.06, -6.15, -2.77], ["Al", 6.16, -6.1, -12.9], ["Al", 7.61, -4.57, -7.93], ["Al", 7.61, -4.51, -10.74], ["Al", 7.63, -4.6, -5.06], ["Al", 9.09, -6.09, -0.06], ["Al", 9.08, -6.07, -2.96], ["Al", 9.15, -6.09, -13.18], ["Al", 0.06, -3.05, -0.08], ["Al", -0.01, -2.94, -2.96], ["Al", -0.02, -3.18, -13.14], ["Al", 1.5, -1.54, -7.99], ["Al", 1.57, -1.47, -10.86], ["Al", 1.46, -1.52, -5.17], ["Al", 3.02, -3.06, -0.08], ["Al", 3.04, -2.94, -2.8], ["Al", 3.0, -3.1, -13.04], ["Al", 6.11, -3.06, -0.12], ["Al", 6.1, -3.06, -3.04], ["Al", 6.05, -3.15, -13.03], ["Al", 12.14, -6.13, -0.03], ["Al", 0.03, -0.03, -2.89], ["Al", 12.11, -6.18, -13.03], ["Ru", 4.59, -16.8, -14.51], ["Ru", 4.56, -16.78, -1.7], ["Ru", -1.5, -13.71, -14.52], ["Ru", -1.47, -13.67, -1.57], ["Ru", 1.57, -13.76, -14.5], ["Ru", 1.49, -13.68, -1.62], ["Ru", 3.02, -15.22, -6.59], ["Ru", 3.04, -15.24, -9.46], ["Ru", 4.56, -13.75, -14.43], ["Ru", 4.59, -13.68, -1.62], ["Ru", 6.02, -15.21, -6.45], ["Ru", 6.06, -15.19, -9.31], ["Ru", 7.63, -13.77, -14.55], ["Ru", 7.6, -13.69, -1.65], ["Ru", -4.57, -10.72, -14.52], ["Ru", -4.59, -10.68, -1.49], ["Ru", -3.04, -12.21, -6.64], ["Ru", -3.04, -12.2, -9.47], ["Ru", -1.45, -10.69, -14.5], ["Ru", -1.47, -10.66, -1.48], ["Ru", -0.01, -12.15, -6.33], ["Ru", 0.0, -12.18, -9.47], ["Ru", 1.57, -10.66, -14.15], ["Ru", 1.55, -10.7, -1.45], ["Ru", 3.0, -12.14, -6.51], ["Ru", 3.05, -12.18, -9.62], ["Ru", 4.59, -10.71, -14.38], ["Ru", 4.57, -10.71, -1.49], ["Ru", 6.05, -12.12, -6.25], ["Ru", 6.07, -12.16, -9.24], ["Ru", 7.72, -10.74, -14.41], ["Ru", 7.61, -10.68, -1.71], ["Ru", -3.07, -9.13, -6.59], ["Ru", -3.03, -9.09, -9.33], ["Ru", -1.51, -7.73, -14.67], ["Ru", -1.48, -7.57, -1.69], ["Ru", 0.0, -9.14, -6.61], ["Ru", -0.04, -9.12, -9.48], ["Ru", 1.58, -7.63, -14.48], ["Ru", 1.59, -7.59, -1.58], ["Ru", 3.05, -9.13, -6.64], ["Ru", 3.05, -9.12, -9.65], ["Ru", 4.59, -7.62, -14.15], ["Ru", 4.55, -7.61, -1.41], ["Ru", 6.09, -9.11, -6.6], ["Ru", 6.09, -9.13, -9.38], ["Ru", 7.61, -7.66, -14.28], ["Ru", 7.62, -7.62, -1.56], ["Ru", 9.09, -9.13, -6.47], ["Ru", 9.16, -9.11, -9.63], ["Ru", 10.64, -7.73, -14.34], ["Ru", 10.62, -7.6, -1.4], ["Ru", 9.1, -12.18, -6.22], ["Ru", 9.09, -12.15, -9.2], ["Ru", -1.54, -4.6, -14.64], ["Ru", -1.52, -4.61, -1.49], ["Ru", 0.01, -6.11, -6.19], ["Ru", 0.04, -6.06, -9.13], ["Ru", 1.55, -4.63, -14.43], ["Ru", 1.5, -4.56, -1.81], ["Ru", 3.05, -6.11, -6.23], ["Ru", 3.01, -6.09, -9.46], ["Ru", 4.58, -4.6, -14.58], ["Ru", 4.55, -4.56, -1.69], ["Ru", 6.08, -6.07, -6.59], ["Ru", 6.11, -6.1, -9.53], ["Ru", 7.59, -4.58, -14.4], ["Ru", 7.59, -4.58, -1.63], ["Ru", 9.1, -6.08, -6.37], ["Ru", 9.13, -6.1, -9.29], ["Ru", 0.05, -3.06, -6.46], ["Ru", 0.0, -3.04, -9.41], ["Ru", 1.53, -1.57, -14.24], ["Ru", 1.49, -1.5, -1.46], ["Ru", 3.06, -3.06, -6.46], ["Ru", 3.0, -3.06, -9.42], ["Ru", 0.03, -15.22, -6.23], ["Ru", -0.01, -15.23, -9.32], ["Ru", -6.06, -12.17, -6.5], ["Ru", 6.07, -18.25, -9.58]]}, "notes_on_the_results": {"doubts": ["In r²SCAN the cells differ so much that the value is over 15% unsure.", "A cell changed its shape by 8%, which a film's surroundings might not allow. So it may no longer have the named structure."]}, "run_times": ["relaxations with the learned potential PET-MAD, and not DFT, 5 runs (56 to 224 atoms): 22 to 85 s each on 4 vCPUs (Intel Xeon).", "PBEsol relaxation, in VASP, 4 runs (200 to 224 atoms): 628 to 7,509 s each on 32 vCPUs (AMD EPYC, Intel Xeon).", "r²SCAN single point with optical matrix elements, in VASP, 6 runs (200 to 224 atoms): 723 to 2,850 s each on 32 vCPUs (AMD EPYC).", "PBEsol single point with optical matrix elements, in VASP, 6 runs (200 to 224 atoms): 829 to 2,181 s each on 32 vCPUs (AMD EPYC).", "LDA single point with optical matrix elements, in VASP, 6 runs (200 to 224 atoms): 675 to 2,271 s each on 32 vCPUs (AMD EPYC, Intel Xeon)."]}